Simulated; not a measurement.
{"formula": "Sc2CrB6", "space_group": "Pbam", "property": "surface energy and work function", "of": {"face": "(1 1 0)", "terminations": ["B, with half a plane of B at 0.51 Å and ScCrB at 1.41 Å beneath it as cut", "Sc, with B at 0.22 Å, half a plane of B at 0.53 Å, B at 0.63 Å and Sc at 1.18 Å beneath it as cut"]}, "method": {"name": "r²SCAN on a slab", "program": "dft", "known_error": "In our r²SCAN tests on four faces of Fe and Ni, work functions were 0.25 to 1.0 eV too low, and Fe's mean surface energy matched measurement; other magnets' are untested."}, "notes": ["The slab was started in the crystal's magnetic order, and no other was tried at the face.", "The surface stress is rough: in our test on one face of a metal, it went from 0.8 to 1.9 N/m with the mesh and the thickness.", "The moments are sizes, for each element's outermost atoms, however deep those lie. Each is within a sphere whose radius is about 0.4 of its atom's shortest bond, so a change in that bond at the face changes the value by that alone.", "The cut isn't flat, but goes round some atoms.", "The cut breaks 49.7 Sc–B (2.45 to 2.69 Å), 12.4 Sc–Sc (3.35 to 3.42 Å), 10.4 B–B (1.74 to 1.78 Å) and 10.4 Sc–Cr (2.74 to 3.07 Å) bonds per nm², for the two new faces together.", "The slab's two sides differ, so its energy and stress are their means, and any pair of numbers is in the order of the terminations.", "The slab is bare and stoichiometric. A learned potential (PET-OMat) chose its cut and starting positions, from which r²SCAN relaxed it, with its middle held. A reconstruction may have been missed, and no other thickness was tried.", "The remaining notes are on the crystal's structure and ground state.", "r²SCAN puts the magnetic metals Cr, Fe and Co too low in energy beside many of their compounds, so one that has been made can seem unstable, most of all where that element is among its competing phases.", "r²SCAN can give a metal moments that are too large, or that the real one lacks, and can choose the wrong order."], "caution": "The crystal's structure or ground state is in some doubt; see the notes after the results.", "values": {"mean_surface_energy_J_per_m2": 3.45, "work_function_eV": [4.28, 4.22], "mean_tensile_surface_stress_averaged_over_directions_N_per_m": 1.7, "outer_atoms_move_out_from_slab_middle_A": [{"B": -0.3}, {"Sc": -0.23}], "moment_within_spheres_of_topmost_atoms_μB": [{"Cr": 1.15}, {"Cr": 1.28}], "their_moment_within_spheres_in_the_crystal_μB": [{"Cr": 1.57}, {"Cr": 1.59}]}, "structure": {"cell": {"a": 8.892, "b": 11.168, "c": 3.38}, "sites": [["Sc", "4g", 0.0572, 0.1299, 0], ["Sc", "4g", 0.1779, 0.4146, 0], ["Cr", "4g", 0.1405, 0.6804, 0], ["B", "4h", 0.0197, 0.2884, 0.5], ["B", "4h", 0.0533, 0.5653, 0.5], ["B", "4h", 0.0991, 0.9727, 0.5], ["B", "4h", 0.1306, 0.8172, 0.5], ["B", "4h", 0.2056, 0.237, 0.5], ["B", "4h", 0.2485, 0.0796, 0.5]], "relaxed_in": "r²SCAN", "starting_structure": "a measured one from the Crystallography Open Database", "slab": {"atoms": 72, "thickness_A": 13.9, "surface_cell": {"a": 3.38, "b": 14.28, "gamma": 90.0}}}, "ground_state": {"method": "r²SCAN", "program": "dft", "energy_above_hull_meV_per_atom": 1, "magnetic_order": "antiferromagnetic", "kind_of_order_is_decided_in_this_method": false}, "notes_on_the_results": {"notes": ["Another cut of this face gives 3.27 J/m², as the mean of its two sides.", "The remaining notes are on the crystal's structure and ground state.", "The magnetic order is undecided, since the lowest states are too close to rank with confidence."]}, "run_times": {"this_property": ["The learned potential PET-OMat, first guess at the structure, which DFT may not use (72 atoms): 15 s on 4 vCPUs (AMD EPYC).", "The learned potential PET-OMat, screening and relaxations of candidate slabs, 5 runs: from 18 s (at most 96 atoms) to 6.3 min (at most 200 atoms, 3 faces) on 16 vCPUs (AMD EPYC), summing to 13 min.", "r²SCAN relaxation in a fixed cell, 4 runs (spin-polarised, cell with vacuum): from 2.7 min (72 atoms, 33 k-points, 7 steps) to 12 min (144 atoms, 22 k-points, 5 steps) on 16 vCPUs (AMD EPYC), summing to 22 min.", "r²SCAN single point, 7 runs (spin-polarised): from 2.2 min (72 atoms, 320 k-points) to 11 min (144 atoms, 48 k-points, cell with vacuum) on 16 vCPUs (AMD EPYC), summing to 32 min.", "Together these used 18 vCPU-hours.", "These runs were for 4 cuts of its faces together."]}}